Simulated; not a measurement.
{"formula": "CuCrO2", "space_group": "R-3m", "property": "the optical frequencies, with the atoms that move in each", "method": {"name": "lattice dynamics at Γ, starting from the crystal as relaxed in vdW-DF-cx", "program": "VASP 6.6.1", "run_in": "vdW-DF-cx", "as_run": ["VASP calculated the vibrations at Γ from displacements in vdW-DF-cx, for the relaxed crystal, in its magnetic order and averaged over that order's domains."], "in_general": "The harmonic frequencies at the zone centre of the primitive cell are calculated in the ground state's own method and magnetic order, for a metal or an insulator. They leave out the longitudinal shift, anharmonicity and the rest of the zone, so they can't show that a crystal is stable. Against 15 or more crystals' measurements, r²SCAN's and HSE06's highest frequency was typically 2 or 3% off, more if soft. Our DFT code gives the force constants, or VASP the forces on displaced atoms, from which our own scripts take them. The scripts impose the crystal's symmetry and the acoustic sum rule, and find the modes."}, "structure": {"cell": {"a": 2.909, "c": 17.335}, "sites": [["Cu", "3a", 0, 0, 0], ["Cr", "3b", 0, 0, 0.5], ["O", "6c", 0, 0, 0.1065]], "relaxed_in": "vdW-DF-cx", "starting_structure": "a measured one from the Crystallography Open Database"}, "values": {"lowest_optical_vibration_at_Γ_in_cm⁻¹": 136, "highest_vibration_at_Γ_without_the_longitudinal_shift_in_cm⁻¹": 682}, "notes_on_the_results": {"notes": ["VASP calculated the vibrations at Γ from displacements in vdW-DF-cx, for the relaxed crystal, in its magnetic order and averaged over that order's domains.", "Optical vibrations at Γ in cm⁻¹, each with the element that has the largest share of its kinetic energy: 136 (×2, 57% Cu), 373 (51% Cr), 443 (×2, 100% O), 503 (×2, 67% O), 671 (100% O), 682 (78% O). In a polar crystal these are the transverse frequencies.", "Each element's frequency in cm⁻¹, if one of its atoms moved in every primitive cell, all in step, with the other atoms held, as a root mean square over sites and directions: Cu 209, Cr 322 and O 508. That leaves out the forces between an atom and its own copies, the nearest 2.9 Å away, so an atom that moved alone could be far faster. The root mean square of all the frequencies at Γ, with the three acoustic ones as zero, is 407 cm⁻¹."]}, "run_times": {"this_calculation": ["VASP, vdW-DF-cx forces in one displaced cell for Γ phonons, 14 runs (16 atoms, 150 k-points, spin-polarised): 6.7 to 13 min each on 16 vCPUs, summing to 2.3 h."]}}